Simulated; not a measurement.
{"formula": "SrCaMgSbP", "space_group": "Cmc2_1", "property": "relaxed structure and formation energy", "method": {"name": "r²SCAN+rVV10", "program": "dft"}, "notes": ["A learned potential took the relaxation's first steps, and DFT finished it. No distortion of lower symmetry was looked for, except any that an order of spins or orbitals brings, so the crystal may be unstable against one.", "The values with spin–orbit coupling rest on a further run, with no atom moved. All the others leave it out.", "The hull is built from a list of measured and predicted phases of these elements, in the same method. Most of those were relaxed by a learned potential and then loosely by DFT, which in a few left the potential's cell as it was.", "Our list of phases has no other structure of this formula, so none was compared.", "Without spin–orbit coupling, a narrow gap in r²SCAN+rVV10 of a compound of Sb, Te, Hg or Tl can be too wide as well as too narrow."], "structure": {"cell": {"a": 4.39, "b": 16.244, "c": 7.991}, "sites": [["Sr", "4a", 0, 0.0474, 0], ["Ca", "4a", 0, 0.2137, 0.3742], ["Mg", "4a", 0, 0.3971, 0.158], ["Sb", "4a", 0, 0.4307, 0.8022], ["P", "4a", 0, 0.1782, 0.7346]], "relaxed_in": "r²SCAN+rVV10", "before_relaxation": {"source": "a calculated one from the Open Quantum Materials Database", "space_group": "Cmc2_1", "cell": {"a": 4.413, "b": 16.368, "c": 8.021}, "sites": [["Sr", "4a", 0, 0.046, 0], ["Ca", "4a", 0, 0.2153, 0.3796], ["Mg", "4a", 0, 0.3977, 0.1604], ["Sb", "4a", 0, 0.4282, 0.8016], ["P", "4a", 0, 0.1778, 0.7385]]}}, "values": {"formation_energy_eV_per_atom": -1.138, "energy_above_hull_meV_per_atom": 61, "cohesive_energy_eV_per_atom": 3.6, "band_gap_eV": 1.14, "gap_is_direct": false, "least_direct_gap_eV": 1.22, "density_g_per_cm3": 3.55, "volume_Å3_per_atom": 28.49, "magnetic_order": "none", "formation_energy_with_spin_orbit_eV_per_atom": -1.138, "band_gap_with_spin_orbit_eV": 1.09, "least_direct_gap_with_spin_orbit_eV": 1.19, "dimensions_of_bonding": 3, "is_polar": true, "nearest_neighbours_Å": {"Mg–P": 2.59, "Mg–Sb": 2.9, "Ca–P": 2.94, "Sr–P": 3.0}, "neighbours": {"Sr": "1 P at 3.00 Å and 4 Sb (2 at 3.28 and 2 at 3.30 Å)", "Ca": "3 P (1 at 2.94 and 2 at 3.02 Å) and 2 Sb at 3.26 Å [CaP₃, with angles of 93 and 118°]", "Mg": "2 P at 2.59 Å (116° apart) and 2 Sb at 2.90 and 3.03 Å [MgP₂Sb₂ tetrahedron, angles 102 to 116°]", "Sb": "2 Mg at 2.90 and 3.03 Å, 2 Ca at 3.26 Å and 4 Sr (2 at 3.28 and 2 at 3.30 Å)", "P": "2 Mg at 2.59 Å (116° apart), 3 Ca (1 at 2.94 and 2 at 3.02 Å) and 1 Sr at 3.00 Å"}, "shortest_distances_of_other_pairs_Å": {"Ca–Mg": 3.44, "Sr–Mg": 3.52}, "lowest_mixture_of_other_formulas": [{"formula": "SrCa2Sb2", "space_group": "P-3m1", "share_of_atoms": 0.5, "formation_energy_eV_per_atom": -1.244, "structure_is_by_analogy": true}, {"formula": "SrMg2P2", "space_group": "P-3m1", "share_of_atoms": 0.5, "formation_energy_eV_per_atom": -1.156, "structure_is_by_analogy": true}], "energy_above_that_mixture_meV_per_atom": 61}, "notes_on_the_results": {"notes": ["Through its 3 P, Ca shares corners with 6 Ca (Ca–P–Ca 93 to 104°). That count leaves out Sr, Mg and Sb.", "The formation energy is relative to fcc Sr (ferromagnetic in r²SCAN+rVV10, unlike the real metal; the moments lower that metal by about 8 meV per Sr atom), fcc Ca, hcp Mg, rhombohedral Sb and black P (measured enthalpies usually start from red P or else from white P, which lies higher).", "No moments survive from a start with parallel spins.", "The band gap is indirect, from Γ to the zone-boundary point k = (0, 1, 0). The least direct gap lies at the zone-boundary point k = (0, 1, 0). Here k is in the reciprocal axes of the conventional cell."], "on_the_method": {"known_error": "On compounds with a large volume per atom in our tests, it missed measured formation enthalpies by 0.06 eV per atom and volumes by 1.7% on average. Its competing phases and elements may have used any of our builds. Put on one zero, their energies agreed within 0.13 meV per atom in nine of ten, but about one magnetic run in fifty ended in another state."}}, "run_times": {"relaxation_and_ground_state": ["The learned potential PET-MAD, first guess at the structure, which DFT may not use (10 atoms): 17 s on 4 vCPUs (AMD EPYC).", "r²SCAN+rVV10 single point, 3 runs (10 atoms): from 6 s (24 k-points) to 15 s (160 k-points) on 4 vCPUs (AMD EPYC), summing to 31 s.", "r²SCAN+rVV10 relaxation (10 atoms, 45 k-points, 6 steps): 11 s on 4 vCPUs (AMD EPYC).", "r²SCAN+rVV10 single point with band energies, 2 runs (10 atoms, 40 k-points): 7 s (bands at 8 k-points) and 12 s (bands at 45 k-points) on 4 vCPUs (AMD EPYC).", "r²SCAN+rVV10+SOC single point with band energies (10 atoms, 24 k-points, bands at 10 k-points): 14 s on 16 vCPUs (Intel Xeon).", "Together these used 8.9 vCPU-minutes."]}}